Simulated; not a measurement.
{"formula": "CaLa2NiPt8", "space_group": "R-3m", "property": "relaxed structure and formation energy", "method": {"name": "r²SCAN", "program": "our DFT code", "known_error": "On magnetic metals in our tests, it missed measured formation enthalpies by 0.08 eV per atom and volumes by 2% on average. Its competing phases and elements may have used any of our builds. Put on one zero, their energies agreed within 0.13 meV per atom in nine of ten, but about one magnetic run in fifty ended in another state."}, "notes": ["A learned potential took the relaxation's first steps, and DFT finished it. No distortion of lower symmetry was looked for, except any that an order of spins or orbitals brings, so the crystal may be unstable against one.", "The values with spin–orbit coupling rest on a further run, with no atom moved and the spins started along c. All the others leave it out. In our tests on six compounds, our DFT code and VASP differed by 0.01 eV per atom on average in the coupling's effect on the formation energy.", "The hull is built from a list of measured and predicted phases of these elements, in the same method. Most of those were relaxed by a learned potential and then loosely by DFT, which in a few left the potential's cell as it was.", "In our tests the cohesive energies of 22 transition metals missed by 0.4 eV per atom on average, and a compound carries its elements' errors in proportion.", "The states at the Fermi level are averaged over about 0.1 eV.", "A label such as Pt1 counts that element's sites, in the structure's order.", "The formation energy is relative to fcc Ca, double hcp La, ferromagnetic fcc Ni and fcc Pt.", "Our list of phases has no other structure of this formula, so none was compared.", "r²SCAN can give a metal moments that are too large, or that the real one lacks, and can choose the wrong order."], "caution": "Some of these results are doubtful; see the notes after them.", "structure": {"cell": {"a": 5.443, "c": 26.235}, "sites": [["Ca", "3a", 0, 0, 0], ["La", "6c", 0, 0, 0.139], ["Ni", "3b", 0, 0, 0.5], ["Pt", "6c", 0, 0, 0.3322], ["Pt", "18h", 0.1664, 0.8336, 0.2471]], "relaxed_in": "r²SCAN", "before_relaxation": {"source": "a calculated one from the Open Quantum Materials Database", "space_group": "R-3m", "cell": {"a": 5.473, "c": 26.437}, "sites": [["Ca", "3a", 0, 0, 0], ["La", "6c", 0, 0, 0.1395], ["Ni", "3b", 0, 0, 0.5], ["Pt", "6c", 0, 0, 0.3323], ["Pt", "18h", 0.1665, 0.8335, 0.247]]}}, "values": {"formation_energy_eV_per_atom": -0.852, "energy_above_hull_meV_per_atom": 94, "cohesive_energy_eV_per_atom": 5.86, "band_gap_eV": 0.0, "states_at_fermi_level_per_eV_per_atom": 0.55, "unenhanced_sommerfeld_coefficient_mJ_per_K2_per_mol_of_atoms": 1.29, "density_g_per_cm3": 14.34, "volume_Å3_per_atom": 18.7, "magnetic_order": "ferromagnetic", "kind_of_order_is_decided_in_this_method": false, "net_moment_μB_per_formula_unit": 0.96, "formation_energy_with_spin_orbit_eV_per_atom": -0.827, "band_gap_with_spin_orbit_eV": 0.0, "states_at_fermi_level_with_spin_orbit_per_eV_per_atom": 0.6, "dimensions_of_bonding": 3, "is_polar": false, "nearest_neighbours_Å": {"Ni–Pt": 2.63, "Pt–Pt": 2.72, "La–Pt": 3.05, "Ca–Pt": 3.14}, "neighbours": {"Ca": "18 Pt (6 at 3.14 and 12 at 3.54 Å) and 2 La at 3.65 Å", "La": "9 Pt (6 at 3.05 and 3 at 3.24 Å), 3 Ni at 3.23 Å, 3 La at 3.46 Å and 1 Ca at 3.65 Å", "Ni": "6 Pt at 2.63 Å and 6 La at 3.23 Å [icosahedron]", "Pt1": "9 Pt (3 at 2.73, 3 at 2.78 and 3 at 3.14 Å) and 3 Ca at 3.14 Å", "Pt2": "1 Ni at 2.63 Å, 6 Pt (2 at 2.72, 3 at 2.73 and 1 at 2.78 Å), 3 La (2 at 3.05 and 1 at 3.24 Å) and 2 Ca at 3.54 Å [icosahedron]"}, "lowest_mixture_of_other_formulas": [{"formula": "LaNiPt4", "space_group": "P6/mmm", "share_of_atoms": 0.395, "formation_energy_eV_per_atom": -0.775, "structure_is_by_analogy": true}, {"formula": "La7Pt16", "space_group": "I-42m", "share_of_atoms": 0.303, "formation_energy_eV_per_atom": -1.148, "structure_is_by_analogy": true}, {"formula": "CaPt2", "space_group": "Fd-3m", "share_of_atoms": 0.25, "formation_energy_eV_per_atom": -1.024, "structure_is_from": "the Materials Project"}, {"formula": "LaNi2Pt3", "space_group": "P6/mmm", "share_of_atoms": 0.053, "formation_energy_eV_per_atom": -0.709, "structure_is_from": "OQMD"}], "energy_above_that_mixture_meV_per_atom": 94}, "notes_on_the_results": {"notes": ["The magnetic order is undecided, since the lowest states are too close to rank with confidence."]}, "run_times": {"relaxation_and_ground_state": ["The learned potential PET-OMat, first guess at the structure, which DFT may not use (12 atoms): 9 s on 4 vCPUs (AMD EPYC).", "Our DFT code, r²SCAN single point, 4 runs (12 atoms): from 11 s (196 k-points, light settings) to 34 s (196 k-points, spin-polarised, light settings) on 4 vCPUs (Intel Xeon), summing to 79 s.", "Our DFT code, r²SCAN single point, 8 runs (spin-polarised): from 10 s (12 atoms, 256 k-points, light settings) to 2.5 min (48 atoms, 64 k-points, light settings) on 16 vCPUs, summing to 6.6 min.", "Our DFT code, r²SCAN relaxation (12 atoms, 196 k-points, spin-polarised, 4 steps): 20 s on 16 vCPUs (Intel Xeon).", "Our DFT code, r²SCAN single point with band energies (12 atoms, 512 k-points, bands at 98 k-points, spin-polarised): 67 s on 16 vCPUs (Intel Xeon).", "Our DFT code, r²SCAN single point with density of states (12 atoms, 108 k-points, 864-point k-mesh for the density of states, spin-polarised): 39 s on 16 vCPUs (Intel Xeon).", "Our DFT code, r²SCAN+SOC single point with density of states (12 atoms, 108 k-points, 864-point k-mesh for the density of states): 1.7 min on 16 vCPUs (Intel Xeon).", "Together these used 2.9 vCPU-hours."]}}